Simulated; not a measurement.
{"formula": "Nb2FePdSn2", "space_group": "I-42d", "property": "dielectric response", "method": {"name": "r²SCAN perturbation theory, at 0 K", "program": "dft", "known_error": "In our tests against measurements, in r²SCAN, electronic permittivities over 5, in transition metals' compounds, were typically 16% too high (12 crystals), and static ones over 40 were from 6 to 130% too high, the largest worst (8, mostly measured at room temperature)."}, "notes": ["In our tests on crystals that have gaps under 1.5 eV and no Pb or Bi, the electronic permittivity was up to 40% off.", "The indices and the reflectance, at normal incidence, hold well below the gap and above the vibrations, and the polarisability is by Clausius and Mossotti's relation. A single permittivity is a mean over directions, and the single index and the reflectance follow from the mean electronic permittivity. The principal indices are listed lowest first, and the birefringence is their spread.", "Tensors have x along a and y in the plane of a and b, and a Born tensor is that of the atom at its site's listed position, with a row for each direction of the field.", "The listed frequencies are harmonic, at Γ and transverse, with each degenerate set given once. Stability away from Γ wasn't calculated.", "The static permittivity is for a cell that keeps its shape, so it leaves out any part from a piezoelectric strain.", "The values leave out spin–orbit coupling.", "The remaining notes are on the crystal's structure and ground state.", "r²SCAN puts the magnetic metals Cr, Fe and Co too low in energy beside many of their compounds, so one that has been made can seem unstable, most of all where that element is among its competing phases.", "In an intermetallic compound, boride, carbide or silicide of a transition metal, the gap in r²SCAN can be too wide as well as too narrow."], "caution": "Some of these results are doubtful; see the notes after them.", "structure": {"cell": {"a": 6.101, "c": 12.091}, "sites": [["Nb", "8d", 0.2289, 0.25, 0.125], ["Fe", "4a", 0, 0, 0], ["Pd", "4b", 0, 0, 0.5], ["Sn", "8d", 0.7554, 0.25, 0.125]], "relaxed_in": "r²SCAN", "starting_structure": "a calculated one from the Open Quantum Materials Database"}, "values": {"static_permittivity": 40.3, "electronic_permittivity": 24.5, "ionic_permittivity": 15.8, "refractive_index": 4.95, "principal_refractive_indices": [4.932, 4.962, 4.962], "birefringence": 0.03, "reflectance_below_the_gap": 0.441, "electronic_polarisability_Å3_per_formula_unit": 23.8, "static_permittivity_tensor": [[39.1, 0, 0], [0, 39.1, 0], [0, 0, 42.7]], "electronic_permittivity_tensor": [[24.6, 0, 0], [0, 24.6, 0], [0, 0, 24.3]], "born_charges_e": [{"site": "Nb", "mean": 4.4, "tensor": [[4.19, 0, 0], [0, 4.56, 1.46], [0, 1.26, 4.45]]}, {"site": "Fe", "mean": -7.62, "tensor": [[-7.62, 0.22, 0], [-0.22, -7.62, 0], [0, 0, -7.62]]}, {"site": "Pd", "mean": -4.33, "tensor": [[-4.26, -0.04, 0], [0.04, -4.26, 0], [0, 0, -4.49]]}, {"site": "Sn", "mean": 1.58, "tensor": [[1.62, 0, 0], [0, 1.5, -0.09], [0, 0.12, 1.61]]}], "infrared_active_frequencies_cm-1": [96, 100, 134, 162, 168, 174, 194, 197, 208, 230, 232, 239, 244, 266], "permittivity_that_each_adds": [1.22, 0.39, 0.05, 0.9, 2.48, 0.81, 0.13, 0.0, 0.43, 1.95, 0.11, 1.92, 1.29, 4.1], "other_optical_frequencies_cm-1": [106, 106, 116, 119, 169, 222, 236, 237, 239, 267], "highest_polar_longitudinal_frequency_cm-1": 308}, "ground_state": {"method": "r²SCAN", "program": "dft", "energy_above_hull_meV_per_atom": 48, "magnetic_order": "none"}, "notes_on_the_results": {"notes": ["The k-mesh may be coarse for the vibrations. It wasn't refined further, since a small error in their forces would change the static permittivity by under 4%.", "The least direct gap is only 0.81 eV in r²SCAN, whose gaps are usually too narrow, so the electronic permittivity and the figures that grow with it may be too large. In our tests r²SCAN's ε∞ was 7% above measurement in GaAs, but 29% in Cu₂O, whose band edge has d states.", "Of the 15.8 that the ions add to the mean permittivity, 4.10 comes from the vibration at 266 cm⁻¹ (kinetic energy 82% Fe and 10% Nb), 2.48 from that at 168 cm⁻¹ (68% Nb, 15% Sn and 12% Pd) and 1.95 from that at 230 cm⁻¹ (58% Fe and 29% Sn). The lowest vibration that adds 0.1 or more is at 96 cm⁻¹ (61% Sn and 24% Nb), and adds 1.22. The polar vibrations' mean frequency, weighted by what each adds and taken over inverse squares, is 180 cm⁻¹.", "The lowest optical vibration's kinetic energy is 61% Sn and 24% Nb, and the highest one's 91% Fe."]}, "run_times": {"this_property": ["r²SCAN DFPT Γ-point phonons, permittivity and Born charges with their ground state (12 atoms, 5×5×5 k-mesh, 8×8×8 k-mesh for the density and further k-points of its own for the field's response): 3.0 min on 16 vCPUs (Intel Xeon)."]}}